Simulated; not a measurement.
{"film": "amorphous Ga₂O₃", "defect": "one added F", "series": "Added F atoms in amorphous Ga₂O₃, from site to site", "method": "Plane-wave PAW DFT in our DFT code, at the one k-point (¼, ¼, ¼) and at the film's own fixed lattice. r²SCAN found the structures, with the middle of a smooth cutoff at 330 eV in the searches and then at 540 eV. HSE06, DD-PBE0 and HISS are single points at those structures, at 510 eV. DD-PBE0 has 1/ε∞ = 0.307 of exact exchange, by the film's calculated ε∞, and HISS is a double range-separated hybrid. An even number of electrons was relaxed without spin, and then tested for a lower magnetic state in r²SCAN, but not in the hybrids. \"HSE06, relaxed\" is no single point, but has each structure converged again in HSE06. At each charge DFT relaxed starting structures about the site. Where a first round of those gave a form of the wanted sort, with an even number of electrons, a learned potential proposed more. The lowest form of that sort was taken, which needn't be the lowest in the cell. Where hops were searched, it then settled, step by step, into any lower minimum that it reaches with its charge kept, either over less than 0.2 eV or, if that minimum is no hop away, by a way no higher than its lowest hop. The film wasn't annealed about it. Only the ion F⁻ was searched, between the film's atoms or in the place of an O that it pushes out. The first starts lay within about 3.5 Å of the chosen O, and were followed wherever they relaxed to. A formation energy has the Fermi level at the same method's conduction edge, counts F from ½F₂ at rest, and has Kumagai and Oba's correction for a charge's images. The edges are from a 2×2×2 mesh through Γ. Electrons that spread over more than a quarter of the atoms are the band's, and give no value. Atoms' charges and spins, lengths and harmonic wavenumbers are r²SCAN's, the last with all but the defect's own atoms held. A free energy adds the ideal gases, those atoms' modes and an O₂'s spin states, less the chosen O's three modes for each O of the film that those atoms include or replace, and no other change in the film's vibrations or edges. To see whether the glass itself had relaxed, each of r²SCAN's forms was undone and relaxed, which can miss a gain. A form one hop away wasn't, and may include one. It's the end of a hop that was recorded, and others may end lower. In, Ga and Zn count as bonded to O, F or N within 2.65, 2.35 and 2.5 Å, and to Cl within 0.35 more. Two anions are bonded within 2.1 Å, or 2.3 with Cl. A metal's count of O leaves out an added O₂. Its bond to O is broken or made if it passes that length by 0.15 Å on both sides. Coordinates are in Å from the middle of the defect's anions, or from the O that has most of a lone hole, as are a form's distances to the chosen site and to other forms. The film's change leaves out any atom that is added or taken out, with its bonds.", "film's_making": "The film is modelled by 8 cubic, periodic and stoichiometric cells of 180 atoms, with no surface and no hydrogen of their own. A learned potential cooled each from a melt, at 10 K/ps from 1,900 to 700 K, at no pressure. r²SCAN relaxed the cells to zero pressure, though a cube keeps a shear stress of about 1 GPa, and aged them: it put a vacancy (neutral, and +2) or a proton at each O, or a hydride beside each metal atom, relaxed, undid that and relaxed again, and kept any form that was over 0.04 eV lower with no O–O or metal–metal bond. A wider search can still find lower ones. A sputtered or ALD film isn't made so, and its structure may differ.", "known_errors": "At 30 sites of ten such defects in three compositions, r²SCAN's search was repeated with up to twice the starts and other random shakes. Of their 55 forms, 51 kept their energy within 0.05 eV. The other four differed by 0.3 to 0.5 eV (20 to 35% of r²SCAN's mean gap), two each way, so a search can miss a lower form. In cells four times as large, relaxed again in r²SCAN at the lower cutoff and with no new search, 55 formation energies moved by 0.13 eV, and 39 levels by 0.12 (root mean squares; both about 9% of that gap). Those of charged added O, of two holes and of two trapped electrons moved by up to 0.5. At the same structures, 16 r²SCAN levels differed in VASP by 0.04 eV, and 47 formation energies by 0.08 (root mean squares; 3 and 6% of that gap).", "lab_check": "No energy or level of this defect in an amorphous film was compared with a measurement, so those and their trends with composition are unchecked. In crystals, the enthalpies of making ZnF₂ and GaF₃ from their metals' oxides and F₂, with O₂ given off, were compared with measured ones, at 298 K and with r²SCAN's harmonic modes. HSE06's were 2.5% off (0.05 eV for each F; a root mean square), within our bar of 0.2 eV, r²SCAN's and DD-PBE0's 3%, and HISS's 6%. HSE06's gap of amorphous InGaZnO₄ is 21% under measured ones, and DD-PBE0's and HISS's are 8 to 9% over.", "cell": {"atoms": "Ga72 O108", "side_Å": 12.8, "film's_density_g/cm³": 5.26}, "site": "cell 7, site 179, an O that was chosen at random, apart from its cell's others", "cell's_gap_eV": {"r²SCAN": 2.29, "HSE06": 3.44, "DD-PBE0": 4.74, "HISS": 4.49, "HSE06, relaxed": 3.46}, "calculated_static_permittivity_in_the_correction": 11.1, "charges": [{"charge": "−1", "starting_structures": "54", "it_is": "a fluoride ion", "its_anions": [{"atom": "F", "its_metals_(and_how_many_O_each_has)": "Ga at 1.92 Å (4 O), Ga at 2.12 Å (4 O)", "Bader_charge_e": -0.8}], "from_the_chosen_site_Å": 5.74, "film's_change": {"furthest_move": "O by 0.48 Å", "bonds_made": "1 Ga–O"}, "atoms_within_3.5_Å_xyz": "F 0.00 0.00 0.00; Ga -1.73 -0.56 0.63; Ga 1.87 0.95 0.33; O 0.73 2.40 -0.10; Ga -0.98 2.26 0.56; O -0.61 -1.36 2.05; O -2.31 1.09 -0.08; O 0.60 -1.61 -2.13; O 1.96 0.17 1.98; O 2.76 -0.24 -0.72; O -0.98 1.51 2.25; O -2.36 -1.94 -0.48; Ga 0.53 0.13 3.14; Ga 2.30 -0.69 -2.47; Ga -0.02 -3.07 1.62", "its_own_atoms'_wavenumbers_cm⁻¹": [407, 262, 242], "formation_energy_eV": {"r²SCAN": -3.7, "HSE06": -3.71, "DD-PBE0": -4.32, "HISS": -4.32, "HSE06, relaxed": -3.73}, "of_which_the_images'_correction_in_r²SCAN_eV": 0.12, "to_add_for_a_free_energy_eV": {"against": "1 bar of F₂", "100 °C": 0.33, "250 °C": 0.46}}], "note_on_the_runs": "A run of rough relaxations has up to four, with the time of all and the steps of the longest.", "run_times": ["rough r²SCAN relaxations of a search, in our DFT code, 16 runs (180 to 181 atoms): 65 to 1,426 s each on 4 vCPUs (AMD EPYC, Intel Xeon).", "relaxations with a learned potential, and not DFT (181 atoms): 6 s on one shared H100.", "r²SCAN relaxation and single point, in our DFT code (181 atoms): 585 s on 8 vCPUs (Intel Xeon).", "single points in HSE06, DD-PBE0, HISS, with the search for lower states, in our DFT code (181 atoms): 49 s on one H100.", "HSE06 relaxation and single point, in our DFT code (181 atoms): 30 s on one H100.", "r²SCAN force constants by finite differences, in our DFT code, 2 runs (180 to 181 atoms): 210 to 298 s each on 8 vCPUs (AMD EPYC, Intel Xeon).", "the molecule F₂ in each method, with its modes, in our DFT code (2 atoms): 117 s on 8 vCPUs (AMD EPYC).", "rough r²SCAN relaxations of a search, in our DFT code (180 atoms): 12 s on one H200.", "r²SCAN relaxation and single point, in our DFT code (180 atoms): 14 s on one H200.", "single points in HSE06, DD-PBE0, HISS, with the search for lower states, in our DFT code (180 atoms): 50 s on one H200.", "HSE06 relaxation and single point, in our DFT code (180 atoms): 19 s on one H200.", "single points in r²SCAN, HSE06, DD-PBE0, HISS, with the search for lower states, in our DFT code (180 atoms): 116 s on one H200.", "single points in HSE06, with the search for lower states, in our DFT code (180 atoms): 36 s on one H200."]}